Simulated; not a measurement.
{"fragment": "AlCpCl2", "formula": "AlC5H5Cl2", "abbreviations": {"Cp": "cyclopentadienyl, C5H5"}, "face": "Al₃Sc(111)", "about": "Part of a network of reactions for the thermal atomic layer deposition of Al3Sc on itself. The slab was cut from the crystal at rev-vdW-DF2's lattice (a = 4.094 Å), and is 7.3 Å thick, with its lowest 50% of atoms held and Al and Sc outermost. In rev-vdW-DF2 it had the lowest surface energy of 9 endings of 5 low-index faces that aren't polar, each in its smallest cell, at chemical potentials midway between those of the film's equilibria with its two neighbouring solids. In rev-vdW-DF2's tests of this slab with Cl, CO and an adatom, a finer k-mesh than the energies' moved an energy of adsorption by up to 0.03 eV (2.3%), a wider cell (where the site was the same) by 0.04 eV (2.8%), and more held layers by 0.11 eV (7.6%), where the percentages are of those energies' mean size.", "method": "Plane-wave PAW DFT. rev-vdW-DF2 made the structures and vibrations, from starts that learned potentials proposed, and r²SCAN+rVV10, optB88-vdW and RPBE are single points on those structures. optB88-vdW is close kin to rev-vdW-DF2, so their agreement shows little, and RPBE has no dispersion, so it binds large fragments too weakly. A star marks what is adsorbed. Each fragment is alone in its cell on a clean face, where a film that grows is crowded and rough. Energies are electronic, with no zero-point energy unless they say so. The slab is Al48Sc16, with its lowest 32 atoms held, in a cell of 1.16 nm² by 25 Å, with a dipole correction. Its k-mesh is 2×2 shifted for structures and 3×3 shifted for energies, which are extrapolated from a Gaussian smearing of 0.2 eV. Each energy had a search for lower electronic states. rev-vdW-DF2's also tested for a magnet, and the other methods have spin only where it found one. Free molecules and solids were relaxed in rev-vdW-DF2 too, in cells and meshes of their own, and each method has one cutoff for them and the slab. Atoms count as bonded within 1.22 times the sum of their covalent radii plus 0.1 Å, and hollows of different stacking aren't told apart. Wavenumbers are with the slab held still, so by the reduced mass the stretch of a bond to one of its atoms is too low, by up to about half where that atom is much the lighter.", "search": "The learned potential PET-MAD relaxed 112 starts, which were made by docking it at random sites. It then tried 96 changes to the lowest. Another learned potential relaxed 144 more starts. DFT relaxed 5 of the proposed structures.", "known_errors": ["Against 9 binding energies of H, O and small molecules on Ru, Rh and Ir, derived from measurements, the mean absolute error was 0.33 eV (29% of the mean size) in rev-vdW-DF2, 0.49 (43%) in r²SCAN+rVV10, 0.33 (29%) in optB88-vdW and 0.29 (25%) in RPBE. In rev-vdW-DF2, all of them were too strong. RPBE's error is mostly that of NH₃ and two alkanes, which it binds too weakly or not at all. In rev-vdW-DF2, 7 differences between them of over 0.2 eV (0.61 on average) were 25% off, and 100% had the right sign. So rev-vdW-DF2 missed our pass mark (0.2 eV and 25%, with differences under 50% off and 85% right in sign). Trends between faces are barely tested. No measured case had a halogen, a precursor or a large ligand, or was on Mo or a compound.", "In all 26 whole reactions that were checked against tabulated enthalpies (of metal halides, carbonyls and RuO₄), all four methods put the way from the gaseous precursor to the film too far uphill, by a mean 1.6 to 1.9 eV a molecule (47% to 57% of the mean size). Their spread doesn't show this error, and how it's shared among the steps is unknown.", "A random 75 early fragments were searched again, about three times as hard and from another seed. In rev-vdW-DF2 that found a state over 0.1 eV lower (3% of a mean formation energy) in 6 of them, by at most 0.8 eV. The larger ones among them had had about 50 to 65 starts on PET-MAD, where later ones have 112."], "first_starts_that_became_something_else_on_PET-MAD": {"AlCpCl* + Cl*": 41, "Al(Cp)* + 2 Cl*": 21}, "adsorption_energy_eV": {"reaction": "AlCpCl2(g) → AlCpCl2*", "rev-vdW-DF2": -1.94, "r²SCAN+rVV10": -1.86, "optB88-vdW": -2.04, "RPBE": -0.56, "range": "1.48 eV, 92% of their mean size (0.18 eV without RPBE)", "signs": "agree"}, "formation_energy_eV": {"reaction": "Al(solid) + 5 CH4(g) + 2 HCl(g) → AlCpCl2* + 8.5 H2(g)", "rev-vdW-DF2": 1.71, "r²SCAN+rVV10": 2.35, "optB88-vdW": 1.39, "RPBE": 3.86, "range": "2.47 eV, 106% of their mean size (0.96 eV without RPBE)", "signs": "agree"}, "desorption": {"about": "Whole, by detailed balance with an ideal gas, assuming that every collision sticks with no barrier, on 15 sites a nm². It may react sooner. The adsorbate's atoms vibrate harmonically on a rigid slab, with imaginary modes and those under 50 cm⁻¹ raised to that, which understates the entropy of what is loosely bound.", "°C": [200, 300, 400], "rev-vdW-DF2_zero_point_change_on_adsorbing_eV": -0.04, "free_energy_of_adsorption_at_10_Pa_eV": {"rev-vdW-DF2": [-0.66, -0.4, -0.14], "r²SCAN+rVV10": [-0.58, -0.32, -0.06], "optB88-vdW": [-0.76, -0.49, -0.24], "RPBE": [0.72, 0.98, 1.24]}, "log10_rate_constant_per_s": {"rev-vdW-DF2": [-3.2, 0.3, 2.7], "r²SCAN+rVV10": [-2.4, 0.9, 3.2], "optB88-vdW": [-4.3, -0.6, 2.0], "RPBE": [11.4, 12.4, 13.0], "range": [15.7, 13.0, 11.0], "range_without_RPBE": [1.9, 1.5, 1.2]}}, "in_rev-vdW-DF2": {"bonded": "Al to 2 Al and 1 Sc; C to 1 Sc; Cl to 1 Sc (×2)", "bonds_to_the_slab_Å": {"Al1–Al(s)": [2.58, 2.91], "Al1–Sc(s)": [3.18], "C10–Sc(s)": [2.68], "Cl12–Sc(s)": [2.83], "Cl13–Sc(s)": [2.7]}, "own_bonds_Å": {"Al1–C4": 2.07, "C2–C4": 1.46, "C4–C6": 1.46, "C6–C8": 1.38, "C2–C10": 1.39, "C8–C10": 1.44, "Al1–Cl12": 2.35, "Al1–Cl13": 2.26}, "bader_charge_e": -1.06, "bader_charges_e": {"Al1": 1.31, "C2": -0.08, "C4": -0.52, "C6": -0.06, "C8": -0.07, "C10": -0.18, "Cl12": -0.82, "Cl13": -0.83}, "work_function_eV": {"clean": 4.43, "with_it": 4.4}, "d_band_centre_of_the_bonded_atoms_when_clean_eV": 1.95, "largest_move_of_a_slab_atom_Å": 0.3, "wavenumbers_cm-1": "48 56 58 76 86 93 106 119 141 153 194 201 289 351 387 584 638 712 749 759 817 819 871 883 963 982 1022 1052 1097 1220 1291 1368 1399 1466 2999 3018 3102 3126 3131", "poses_and_their_eV_above_it_on_the_structures_mesh": [["Al to 2 Al and 1 Sc; C to 1 Sc; Cl to 1 Sc (×2)", 0.0], ["Al to 2 Al and 1 Sc; C to 1 Sc; Cl to 1 Sc (×2)", 0.02], ["Al to 3 Al and 1 Sc; C to 1 Sc; Cl to 1 Sc (×2)", 0.09]], "structure_Å": "Al1 0.00 0.00 2.05; C2 1.19 2.34 3.05; H3 2.26 2.15 3.03; C4 0.18 1.42 3.55; H5 0.42 0.72 4.37; C6 -1.08 2.15 3.51; H7 -2.04 1.75 3.84; C8 -0.85 3.39 2.96; H9 -1.60 4.17 2.81; C10 0.56 3.52 2.67; H11 1.07 4.45 2.37; Cl12 2.11 -0.99 2.33; Cl13 -1.62 -1.42 2.74; Sc(s) -2.04 -1.41 0.07; Al(s) 0.75 -1.55 -0.29; Al(s) -0.65 1.13 -0.18; Sc(s) 0.80 3.61 0.00; Sc(s) 3.63 -1.38 -0.02"}, "doubts": ["Some of these results are doubtful; see the notes after them."], "notes_on_the_results": {"doubts": ["In DFT 1 of its 5 starts didn't stay whole, and the lowest of those became AlCl2* + (Cp)*, so this minimum may be a high and short-lived one, whose energy is no guide to how strongly the face binds it."]}, "run_times": ["a search for a fragment's poses with the learned potential PET-MAD (77 atoms): 1,035 s on 16 vCPUs (AMD EPYC).", "relaxations with a learned potential, and not DFT (77 atoms): 26 s on one shared H100.", "rev-vdW-DF2 relaxation of a slab, 6 runs (64 to 77 atoms): 17 to 285 s each on 16 vCPUs (AMD EPYC).", "rev-vdW-DF2 single point on a slab, with a search for lower electronic states, 4 runs (64 to 77 atoms): 14 to 227 s each on 16 vCPUs (AMD EPYC).", "r²SCAN+rVV10 single point on a slab, with a search for lower electronic states, 2 runs (64 to 77 atoms): 59 to 87 s each on 16 vCPUs (AMD EPYC).", "optB88-vdW single point on a slab, with a search for lower electronic states, 2 runs (64 to 77 atoms): 23 to 45 s each on 16 vCPUs (AMD EPYC).", "RPBE single point on a slab, with a search for lower electronic states, 2 runs (64 to 77 atoms): 12 to 32 s each on 16 vCPUs (AMD EPYC).", "rev-vdW-DF2 force constants of an adsorbate by finite differences in the DFT code, 3 runs (77 atoms): 215 to 378 s each on 16 vCPUs (AMD EPYC)."]}